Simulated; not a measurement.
{"formula": "Fe4Ni", "space_group": "Fmmm", "property": "relaxed structure and formation energy", "method": {"name": "r²SCAN", "program": "dft", "known_error": "On magnetic metals in our tests, it missed measured formation enthalpies by 0.08 eV per atom and volumes by 2% on average. Its competing phases and elements may have used one too. Put on one zero, their energies agreed within 0.13 meV per atom in nine of ten, but about one magnetic run in fifty ended in another state."}, "notes": ["A learned potential took the relaxation's first steps, and DFT finished it. No distortion of lower symmetry was looked for, except any that an order of spins or orbitals brings, so the crystal may be unstable against one.", "The hull is built from a list of measured and predicted phases of these elements, in the same method. Most of those were relaxed by a learned potential and then loosely by DFT, which in a few left the potential's cell as it was.", "In our tests the cohesive energies of 22 transition metals missed by 0.4 eV per atom on average, and a compound carries its elements' errors in proportion.", "The states at the Fermi level are averaged over about 0.1 eV.", "A label such as Fe1 counts that element's sites, in the structure's order.", "The formation energy is relative to ferromagnetic bcc Fe and ferromagnetic fcc Ni.", "Our list of phases has no other structure of this formula, so none was compared.", "r²SCAN puts the magnetic metals Cr, Fe and Co too low in energy beside many of their compounds, so one that has been made can seem unstable, most of all where that element is among its competing phases. In our tests, the formation energies of CoSb, Co₂P, Zr₂Co, HfCo₂, FeGe, FeSi and Cr₃Si lay about 0.1 to 0.2 eV per atom above measured ones, but those of Pt's alloys with Cr or Fe (CrPt₃, FePt, FePt₃ and Fe₃Pt) lay about as far below.", "r²SCAN can give a metal moments that are too large, or that the real one lacks, and can choose the wrong order."], "structure": {"cell": {"a": 2.955, "b": 3.959, "c": 19.691}, "sites": [["Fe", "8i", 0, 0, 0.1991], ["Fe", "8i", 0, 0, 0.4024], ["Ni", "4a", 0, 0, 0]], "relaxed_in": "r²SCAN", "before_relaxation": {"source": "a calculated one from the Alexandria database", "space_group": "Fmmm", "cell": {"a": 2.892, "b": 3.976, "c": 19.948}, "sites": [["Fe", "8i", 0, 0, 0.1995], ["Fe", "8i", 0, 0, 0.401], ["Ni", "4a", 0, 0, 0]]}}, "values": {"formation_energy_eV_per_atom": -0.022, "energy_above_hull_meV_per_atom": 36, "cohesive_energy_eV_per_atom": 4.68, "band_gap_eV": 0.0, "states_at_fermi_level_per_eV_per_atom": 0.77, "unenhanced_sommerfeld_coefficient_mJ_per_K2_per_mol_of_atoms": 1.83, "density_g_per_cm3": 8.13, "volume_Å3_per_atom": 11.52, "magnetic_order": "ferromagnetic", "kind_of_order_is_decided_in_this_method": true, "net_moment_μB_per_formula_unit": 11.43, "dimensions_of_bonding": 3, "is_polar": false, "nearest_neighbours_Å": {"Fe–Ni": 2.43, "Fe–Fe": 2.47}, "neighbours": {"Fe1": "12 Fe (8 at 2.47 to 2.49 and 4 at 2.81 to 2.82 Å)", "Fe2": "4 Ni (2 at 2.43 and 2 at 2.76 Å) and 8 Fe (4 at 2.47, 2 at 2.48 and 2 at 2.81 Å)", "Ni": "8 Fe (4 at 2.43 and 4 at 2.76 Å) and 4 Ni at 2.47 Å"}, "lowest_mixture_of_other_formulas": [{"formula": "Fe8Ni", "space_group": "I4/mmm", "share_of_atoms": 0.771, "formation_energy_eV_per_atom": -0.044, "structure_is_from": "Alexandria"}, {"formula": "FeNi", "space_group": "P4/mmm", "share_of_atoms": 0.229, "formation_energy_eV_per_atom": -0.105, "structure_is_from": "the Materials Project"}], "energy_above_that_mixture_meV_per_atom": 36}, "measured": ["Measured on Fe0.8Ni0.2 (alloy): saturation moment per atom 2.22 μB."], "notes_on_the_results": {"notes": ["The relaxed crystal is itself among the listed phases, one from Alexandria."]}, "run_times": {"relaxation_and_ground_state": ["The learned potential PET-OMat, first guess at the structure, which DFT may not use (5 atoms): 8 s on 4 vCPUs (AMD EPYC).", "r²SCAN single point, 22 runs: from 9 s (5 atoms, 160 k-points, spin-polarised) to 50 s (10 atoms, 400 k-points, spin-polarised, light settings) on 4 vCPUs, summing to 9.8 min.", "r²SCAN single point, 6 runs (spin-polarised): from 11 s (20 atoms, 200 k-points, light settings) to 18 s (10 atoms, 800 k-points) on 16 vCPUs (AMD EPYC), summing to 87 s.", "r²SCAN relaxation, 6 runs (spin-polarised): from 6 s (10 atoms, 320 k-points, 4 steps) to 35 s (10 atoms, 800 k-points, 6 steps) on 16 vCPUs (AMD EPYC), summing to 1.9 min.", "r²SCAN single point (5 atoms, 765 k-points, spin-polarised, light settings): 50 s on 4 vCPUs (AMD EPYC).", "r²SCAN single point with band energies (5 atoms, 1,600 k-points, bands at 632 k-points, spin-polarised): 11 s on 16 vCPUs (AMD EPYC).", "Together these used 1.7 vCPU-hours."]}}